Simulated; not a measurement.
{"formula": "Nb6GaC4", "space_group": "Cmcm", "property": "plasma frequency and Fermi velocity", "method": {"name": "r²SCAN", "program": "The DFT code and BoltzTraP2 26.3.1", "known_error": "In our tests on 28 metals, its plasma frequencies missed the measured ones by 13% in the median and were mostly too high, most of all in the magnets Fe and FeSn, at 1.7 and 2.6 times the measured."}, "notes": ["BoltzTraP2 interpolated the bands from 926 irreducible k-points. The sums over the Fermi surface are at 300 K, without spin–orbit coupling. The plasma frequency is Drude's, unscreened. All electrons are taken to have one mean free path λ, which isn't calculated. Correlations that make electrons heavier are left out."], "structure": {"cell": {"a": 3.243, "b": 10.608, "c": 16.601}, "sites": [["Nb", "4a", 0, 0, 0], ["Nb", "4c", 0, 0.1412, 0.25], ["Nb", "8f", 0, 0.2786, 0.58], ["Nb", "8f", 0, 0.4612, 0.1507], ["Ga", "4c", 0, 0.8336, 0.25], ["C", "8f", 0, 0.0889, 0.1229], ["C", "8f", 0, 0.3614, 0.0392]], "relaxed_in": "r²SCAN", "starting_structure": "a calculated one from the Alexandria database"}, "values": {"plasma_frequency_eV": 3.02, "rms_fermi_velocity_1e5_m_per_s": 3.63, "resistivity_times_mean_free_path_1e-16_ohm_m2": 21.3, "lowest_plasma_frequency_eV": 2.63, "highest_plasma_frequency_eV": 3.22, "resistivity_times_mean_free_path_along_best_axis_1e-16_ohm_m2": 18.7, "resistivity_times_mean_free_path_along_worst_axis_1e-16_ohm_m2": 27.6}, "ground_state": {"method": "r²SCAN", "program": "dft", "energy_above_hull_meV_per_atom": 19, "magnetic_order": "none"}, "notes_on_the_results": {"notes": ["The plasma frequency is 3.22 eV along c, 3.18 along a and 2.63 along b, with a root mean square of 3.02. On their own k-mesh, these sums have 0.35 states per eV and atom at the Fermi level.", "The resistivity times λ is 18.7 × 10⁻¹⁶ Ω m² along c, 19.7 along a and 27.6 along b, with a harmonic mean of 21.3."]}, "run_times": {"this_property": ["r²SCAN single point with band energies, 7 runs (22 atoms, 160 k-points): from 19 s (bands at 72 k-points) to 93 s (bands at 926 k-points) on 16 vCPUs (AMD EPYC), summing to 5.3 min.", "BoltzTraP2, band interpolation and Boltzmann transport, 4 runs (22 atoms): from 3 s (9 bands, 72 irreducible k-points) to 7 s (10 bands, 926 irreducible k-points) on 4 vCPUs (Intel Xeon), summing to 18 s.", "Together these used 86 vCPU-minutes."]}}